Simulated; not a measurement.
{"formula": "CoNiGa2", "space_group": "Cmcm", "property": "plasma frequency and Fermi velocity", "method": {"name": "r²SCAN", "program": "The DFT code and BoltzTraP2 26.3.1", "known_error": "In our tests on 28 metals, its plasma frequencies missed the measured ones by 13% in the median and were mostly too high, most of all in the magnets Fe and FeSn, at 1.7 and 2.6 times the measured."}, "notes": ["BoltzTraP2 interpolated the bands from 2389 irreducible k-points. The sums over the Fermi surface are at 300 K, without spin–orbit coupling. The plasma frequency is Drude's, unscreened. All electrons are taken to have one mean free path λ, which isn't calculated. Correlations that make electrons heavier are left out.", "These are the figures of the magnetic order that is given, and can change much with that order.", "The remaining notes are on the crystal's structure and ground state.", "r²SCAN puts the magnetic metals Cr, Fe and Co too low in energy beside many of their compounds, so one that has been made can seem unstable, most of all where that element is among its competing phases.", "r²SCAN can give a metal moments that are too large, or that the real one lacks, and can choose the wrong order."], "structure": {"cell": {"a": 5.734, "b": 8.144, "c": 4.082}, "sites": [["Co", "4c", 0, 0.1277, 0.25], ["Ni", "4c", 0, 0.6249, 0.25], ["Ga", "8g", 0.2524, 0.3762, 0.25]], "relaxed_in": "r²SCAN", "starting_structure": "a calculated one from the Open Quantum Materials Database"}, "values": {"plasma_frequency_eV": 6.13, "rms_fermi_velocity_1e5_m_per_s": 8.54, "resistivity_times_mean_free_path_1e-16_ohm_m2": 11.8, "lowest_plasma_frequency_eV": 6.07, "highest_plasma_frequency_eV": 6.2, "resistivity_times_mean_free_path_along_best_axis_1e-16_ohm_m2": 11.5, "resistivity_times_mean_free_path_along_worst_axis_1e-16_ohm_m2": 11.9, "spin_polarisation_of_current_percent": 67}, "ground_state": {"method": "r²SCAN", "program": "dft", "energy_above_hull_meV_per_atom": 35, "magnetic_order": "ferromagnetic"}, "notes_on_the_results": {"notes": ["The plasma frequency is 6.20 eV along c, 6.13 along b and 6.07 along a, with a root mean square of 6.13.", "The resistivity times λ is 11.5 × 10⁻¹⁶ Ω m² along c, 11.9 along a and 11.9 along b, with a harmonic mean of 11.8.", "The mean plasma frequency is 5.61 eV for the majority spin and 2.47 eV for the minority spin, which add in squares. In these sums the two spins have 0.15 and 0.09 states per eV and atom, with root-mean-square velocities of 9.88 and 5.63 × 10⁵ m/s. With one relaxation time, the current's spin polarisation is 67%, in favour of the majority spin."]}, "run_times": {"this_property": ["r²SCAN single point with band energies, 10 runs (8 atoms, 864 k-points, spin-polarised): from 9 s (bands at 144 k-points) to 48 s (bands at 796 k-points) on 16 vCPUs, summing to 4.8 min.", "BoltzTraP2, band interpolation and Boltzmann transport, 4 runs (8 atoms, 10 bands): from 19 s (144 irreducible k-points) to 50 s (2,389 irreducible k-points) on 4 vCPUs (Intel Xeon), summing to 1.9 min.", "Together these used 84 vCPU-minutes."]}}